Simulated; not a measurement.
{"material": "amorphous SiO₂/largely crystalline HfO₂ with an oxide layer of 75% Ga and 25% Mo", "family": "dipole layers between amorphous silica and largely crystalline hafnia", "design": {"dopant": "Mo", "codopant": "Ga", "share": 75}, "added_cations_1e14_per_cm2": {"Ga": 5.44, "Mo": 1.81}, "method": "Learned potentials made this structure. NEP89 quenched the two films, and PET-MAD relaxed them, and then, with every mass set to 25 u, melted the middle of the stack at 5000 K, held it at 3200 K for 4.5 ps, cooled it to 1400 K in 9 ps and then to 100 K, and relaxed it. r²SCAN at 500 eV (PAW, Γ point, dipole correction) then relaxed it for up to 12 steps, towards 0.12 eV/Å. Atoms tagged 0 stayed where the potentials put them, and those tagged 2 moved as one body. The undoped stacks' and crystalline oxides' values were calculated beforehand in the DFT code, with the same PAW files. A threshold shift is the vacuum step of a blank, which is the same stack with a layer of HfO₂, less this stack's.", "check_against_measurements": "This method missed its check: for six elements, differences between mean shifts were 0.32 V off, where 0.25 was allowed and predicting no change gives 0.44. That supports a large change's direction, and not its size. The other quantities are unchecked. No measured shift was compared for Ga. No measured shift was compared for Mo.", "limits": "There is no silicon channel, gate metal or fixed charge, and the layer was put at the interface by hand. The potentials have no explicit long-range electrostatics. PET-MAD's energies favour large dipoles more than r²SCAN's do, so it probably exaggerates differences between layers. The slab's free faces can set its gap. The melt's height is fixed by an assumed volume for each oxide, which the added thickness mostly repeats.", "note": "This is one small glass. Its step scatters from glass to glass by 0.6 to 1.2 V, depending on the layer, so only the mean of many is a prediction. A state's shares are as the DFT code divides it among the atoms, and another division would give other shares.", "zero_of_the_shifts": "The blank only adds HfO₂ to HfO₂, which should shift nothing, yet its vacuum step lies 0.26 ± 0.05 V from that of the stack with no layer, for an unknown cause. So the zero of these shifts is unsure by about that much, and those from the blank were mostly more negative than the measured ones.", "threshold_shift_of_all_cells_V": {"mean": 0.204, "standard_error": 0.068, "cells": 126, "mean_from_the_stack_with_no_layer": 0.467}, "r2SCAN": {"vacuum_step_hafnia_less_silica_eV": -2.836, "slab_gap_eV": 1.906, "highest_filled_state_shares": {"O": 0.95, "Si": 0.03, "Hf": 0.0, "Ga": 0.01, "Mo": 0.0}, "lowest_empty_state_shares": {"O": 0.37, "Si": 0.01, "Hf": 0.03, "Ga": 0.01, "Mo": 0.58}, "threshold_shift_V": 0.833, "largest_force_left_eV_per_angstrom": 0.086, "dopants": {"Ga": {"effective_coordination_number": 4.17, "oxygen_bond_angstrom": 1.868, "share_of_its_oxygens_on_Si": 0.45, "share_of_its_oxygens_on_Hf": 0.55}, "Mo": {"effective_coordination_number": 4.53, "oxygen_bond_angstrom": 1.833, "share_of_its_oxygens_on_Si": 0.4, "share_of_its_oxygens_on_Hf": 0.3}}, "Si_O_Si_bridges": 40, "oxygens_on_one_Si": 16, "O_O_bonds": 0}, "structure_from_the_learned_potentials": {"cell_angstrom": [10.5, 10.5, 30.0], "elements": "O O Si O Si Si Si O O O O Si O O O O O O O Si O Si O Si O Si Si O O Si O Si O O O O O Si O O Si O Si Si O O Si O O O O Si Si O O O Si O Si O O O O O O O O Si O Si Si O Hf O O Hf O Hf O O Hf O Hf O O O O O Hf Hf O O Hf O O O O Hf O O Hf O O O O O O O Hf Hf O O O O Hf O Hf O Hf Hf O O Hf Hf Hf O O Hf O O Hf O Hf O O O O Hf O Hf O O O O O O Ga O Ga O Ga Ga O O O O O O Mo Mo O O O Ga O Ga O", "tags": "01110001101101101001010101101101101111000100010111111011000110001001110122111111122221211221121121211211112212212122222112221121222221112211212111111111111111111111111", "positions_angstrom": [[1.367, 3.552, 9.384], [4.233, 1.888, 12.99], [7.038, 4.662, 9.88], [6.132, 3.293, 15.414], [2.68, 0.043, 7.589], [1.785, 3.06, 7.888], [7.221, 2.867, 6.273], [8.378, 6.527, 20.778], [8.727, 9.672, 11.309], [1.906, 1.447, 7.821], [6.303, 8.758, 11.598], [4.843, 8.396, 12.18], [5.672, 4.278, 8.976], [10.149, 8.099, 15.42], [4.656, 6.837, 12.537], [3.459, 10.0, 8.935], [1.624, 1.342, 13.612], [0.466, 3.497, 6.963], [2.461, 7.602, 8.915], [2.727, 2.376, 13.032], [6.526, 1.433, 5.872], [0.425, 6.72, 15.142], [8.234, 2.994, 7.625], [7.198, 9.97, 10.933], [9.153, 5.465, 6.895], [4.844, 5.367, 11.896], [0.077, 0.955, 13.236], [6.089, 9.77, 7.106], [6.588, 0.886, 11.308], [5.656, 9.891, 14.511], [8.081, 5.749, 9.214], [10.231, 9.12, 11.18], [4.991, 4.477, 13.254], [5.876, 3.805, 6.486], [9.873, 0.683, 14.719], [10.16, 7.506, 11.531], [6.25, 5.384, 11.11], [2.101, 4.19, 10.735], [10.291, 7.312, 8.208], [7.688, 7.738, 7.684], [4.943, 3.433, 7.797], [0.713, 3.088, 15.775], [8.811, 6.591, 8.016], [9.366, 3.856, 6.743], [3.839, 0.305, 6.442], [3.705, 8.611, 11.056], [5.399, 0.698, 6.838], [3.623, 4.841, 10.923], [1.131, 5.387, 11.188], [7.363, 3.144, 13.005], [4.062, 4.856, 15.68], [10.5, 6.024, 12.139], [8.642, 3.376, 12.067], [5.242, 8.067, 8.896], [8.024, 3.514, 10.525], [2.141, 2.854, 11.619], [3.756, 8.474, 9.467], [8.5, 3.417, 5.354], [6.584, 8.789, 8.273], [4.54, 9.319, 13.48], [0.631, 6.339, 13.603], [1.533, 9.385, 7.293], [3.312, 3.668, 7.586], [7.314, 9.8, 9.322], [8.463, 10.051, 16.764], [0.505, 9.265, 9.686], [5.182, 1.82, 8.028], [9.475, 0.78, 16.302], [9.753, 2.151, 12.408], [5.444, 4.697, 14.786], [1.046, 8.33, 8.472], [0.367, 10.1, 12.337], [8.398, 9.367, 23.112], [4.9, 0.302, 24.639], [3.154, 8.839, 19.0], [1.409, 10.19, 18.802], [8.384, 8.952, 20.95], [10.155, 2.41, 20.535], [4.808, 9.078, 21.058], [1.326, 9.125, 20.85], [4.77, 5.105, 19.39], [10.146, 5.235, 22.83], [1.394, 4.116, 23.116], [3.148, 10.479, 22.827], [3.146, 5.226, 22.821], [3.067, 6.305, 18.819], [10.148, 10.484, 22.819], [0.198, 0.662, 17.419], [6.484, 8.744, 16.899], [6.648, 6.702, 24.212], [1.396, 0.301, 24.64], [9.885, 5.542, 15.77], [3.048, 7.646, 20.611], [1.394, 2.743, 24.59], [5.09, 1.254, 20.482], [3.422, 0.791, 18.686], [4.893, 2.744, 24.594], [3.066, 7.686, 17.182], [3.146, 2.7, 22.634], [4.929, 10.104, 16.033], [3.242, 2.312, 20.459], [8.395, 5.554, 24.646], [8.122, 4.556, 17.216], [4.948, 7.5, 16.949], [1.36, 6.515, 20.739], [8.578, 1.221, 20.545], [10.147, 7.957, 22.633], [6.647, 7.956, 22.629], [8.372, 5.056, 19.359], [10.148, 6.705, 24.218], [4.897, 5.553, 24.635], [10.48, 8.699, 18.627], [10.148, 2.708, 22.632], [10.1, 6.111, 18.99], [3.148, 6.699, 24.209], [3.147, 7.952, 22.625], [10.149, 1.451, 24.214], [6.649, 10.483, 22.822], [6.648, 1.449, 24.217], [10.066, 7.731, 20.49], [4.992, 3.783, 20.93], [8.398, 0.301, 24.64], [1.397, 9.366, 23.111], [3.148, 1.449, 24.218], [1.345, 5.013, 19.296], [6.589, 6.037, 19.146], [8.397, 7.996, 24.586], [6.68, 7.75, 20.524], [4.896, 7.994, 24.583], [8.399, 2.743, 24.588], [4.897, 4.111, 23.115], [6.648, 5.23, 22.824], [8.398, 4.118, 23.118], [10.202, 3.584, 18.793], [6.218, 9.148, 18.937], [5.36, 3.982, 17.735], [1.4, 7.995, 24.584], [4.899, 9.365, 23.111], [3.117, 3.753, 19.202], [6.887, 2.196, 20.668], [1.399, 5.554, 24.641], [1.861, 6.826, 15.879], [6.642, 2.704, 22.637], [4.797, 6.595, 20.778], [3.295, 2.226, 16.302], [2.482, 3.715, 14.025], [9.851, 3.725, 16.834], [1.351, 1.303, 20.142], [9.538, 8.555, 17.043], [6.587, 5.812, 14.987], [8.058, 5.967, 15.987], [6.095, 1.827, 12.795], [8.506, 3.823, 21.022], [1.8, 4.686, 17.252], [8.029, 7.422, 17.154], [1.296, 3.791, 20.976], [7.276, 3.209, 19.03], [6.161, 1.332, 17.542], [6.662, 2.916, 17.138], [2.459, 3.732, 15.867], [6.447, 0.706, 14.173], [6.673, 8.717, 14.944], [9.352, 4.868, 12.327], [4.753, 10.144, 19.542], [2.304, 9.607, 16.866], [3.523, 0.485, 16.781], [8.669, 2.209, 16.594]]}, "structure_after_r2SCAN": {"cell_angstrom": [10.5, 10.5, 30.0], "elements": "O O Si O Si Si Si O O O O Si O O O O O O O Si O Si O Si O Si Si O O Si O Si O O O O O Si O O Si O Si Si O O Si O O O O Si Si O O O Si O Si O O O O O O O O Si O Si Si O Hf O O Hf O Hf O O Hf O Hf O O O O O Hf Hf O O Hf O O O O Hf O O Hf O O O O O O O Hf Hf O O O O Hf O Hf O Hf Hf O O Hf Hf Hf O O Hf O O Hf O Hf O O O O Hf O Hf O O O O O O Ga O Ga O Ga Ga O O O O O O Mo Mo O O O Ga O Ga O", "tags": "01110001101101101001010101101101101111000100010111111011000110001001110122111111122221211221121121211211112212212122222112221121222221112211212111111111111111111111111", "positions_angstrom": [[1.367, 3.552, 9.384], [4.294, 1.806, 12.982], [7.05, 4.646, 9.87], [6.183, 3.127, 15.354], [2.68, 0.043, 7.589], [1.785, 3.06, 7.888], [7.221, 2.867, 6.273], [8.464, 6.23, 20.717], [8.732, 9.568, 11.317], [1.906, 1.447, 7.821], [6.309, 8.699, 11.57], [4.854, 8.336, 12.156], [5.672, 4.278, 8.976], [10.294, 7.965, 15.424], [4.672, 6.786, 12.547], [3.459, 10.0, 8.935], [1.67, 1.267, 13.548], [0.466, 3.497, 6.963], [2.461, 7.602, 8.915], [2.788, 2.275, 12.965], [6.526, 1.433, 5.872], [0.505, 6.563, 15.103], [8.234, 2.994, 7.625], [7.217, 9.913, 10.932], [9.153, 5.465, 6.895], [4.873, 5.321, 11.897], [0.119, 0.886, 13.186], [6.089, 9.77, 7.106], [6.64, 0.831, 11.335], [5.722, 9.784, 14.47], [8.081, 5.749, 9.214], [10.242, 9.058, 11.159], [5.02, 4.407, 13.245], [5.876, 3.805, 6.486], [9.946, 0.542, 14.67], [10.193, 7.44, 11.49], [6.28, 5.351, 11.122], [2.146, 4.142, 10.719], [10.291, 7.312, 8.208], [7.688, 7.738, 7.684], [4.943, 3.433, 7.797], [0.745, 2.937, 15.648], [8.811, 6.591, 8.016], [9.366, 3.856, 6.743], [3.839, 0.305, 6.442], [3.701, 8.574, 11.058], [5.399, 0.698, 6.838], [3.657, 4.801, 10.925], [1.174, 5.32, 11.19], [7.412, 3.084, 13.008], [4.122, 4.66, 15.697], [10.528, 5.966, 12.102], [8.671, 3.326, 12.043], [5.242, 8.067, 8.896], [8.031, 3.486, 10.514], [2.225, 2.775, 11.554], [3.756, 8.474, 9.467], [8.5, 3.417, 5.354], [6.584, 8.789, 8.273], [4.572, 9.266, 13.457], [0.68, 6.269, 13.553], [1.533, 9.385, 7.293], [3.312, 3.668, 7.586], [7.314, 9.8, 9.322], [8.542, 9.857, 16.71], [0.505, 9.265, 9.686], [5.182, 1.82, 8.028], [9.558, 0.579, 16.247], [9.783, 2.093, 12.393], [5.49, 4.552, 14.777], [1.046, 8.33, 8.472], [0.397, 10.036, 12.297], [8.491, 9.025, 23.033], [4.993, -0.04, 24.56], [3.252, 8.585, 18.931], [1.485, 9.935, 18.722], [8.474, 8.65, 20.876], [10.233, 2.124, 20.447], [4.896, 8.781, 20.977], [1.432, 8.818, 20.796], [4.849, 4.823, 19.317], [10.238, 4.892, 22.751], [1.487, 3.773, 23.037], [3.241, 10.137, 22.748], [3.239, 4.884, 22.742], [3.161, 6.045, 18.747], [10.241, 10.142, 22.74], [0.28, 0.44, 17.368], [6.571, 8.561, 16.805], [6.741, 6.36, 24.133], [1.489, -0.041, 24.561], [9.954, 5.397, 15.714], [3.137, 7.361, 20.525], [1.486, 2.401, 24.511], [5.183, 0.955, 20.399], [3.5, 0.547, 18.615], [4.986, 2.402, 24.515], [3.164, 7.429, 17.111], [3.239, 2.358, 22.555], [4.996, 9.923, 16.001], [3.332, 2.018, 20.367], [8.488, 5.212, 24.567], [8.205, 4.349, 17.144], [5.037, 7.306, 16.872], [1.458, 6.218, 20.676], [8.662, 0.932, 20.457], [10.24, 7.615, 22.554], [6.74, 7.614, 22.55], [8.457, 4.78, 19.287], [10.241, 6.362, 24.139], [4.99, 5.211, 24.556], [10.557, 8.458, 18.591], [10.241, 2.366, 22.553], [10.182, 5.855, 18.929], [3.241, 6.357, 24.13], [3.24, 7.61, 22.546], [10.242, 1.109, 24.135], [6.742, 10.141, 22.743], [6.741, 1.107, 24.138], [10.159, 7.43, 20.417], [5.091, 3.476, 20.846], [8.491, -0.041, 24.561], [1.49, 9.024, 23.032], [3.24, 1.107, 24.139], [1.424, 4.734, 19.234], [6.674, 5.77, 19.084], [8.49, 7.654, 24.506], [6.767, 7.455, 20.436], [4.989, 7.652, 24.504], [8.492, 2.401, 24.508], [4.99, 3.769, 23.036], [6.741, 4.888, 22.745], [8.49, 3.776, 23.038], [10.272, 3.33, 18.723], [6.309, 8.89, 18.866], [5.465, 3.732, 17.69], [1.492, 7.652, 24.505], [4.992, 9.023, 23.032], [3.199, 3.484, 19.149], [6.976, 1.907, 20.562], [1.492, 5.211, 24.562], [1.957, 6.557, 15.815], [6.735, 2.362, 22.557], [4.882, 6.301, 20.717], [3.296, 1.993, 16.184], [2.536, 3.618, 13.97], [9.924, 3.536, 16.745], [1.434, 1.017, 20.071], [9.602, 8.361, 17.015], [6.624, 5.667, 15.003], [8.131, 5.778, 15.941], [6.155, 1.752, 12.818], [8.592, 3.524, 20.949], [1.839, 4.44, 17.222], [8.098, 7.23, 17.105], [1.377, 3.483, 20.904], [7.388, 2.938, 18.943], [6.264, 1.1, 17.438], [6.768, 2.683, 17.045], [2.51, 3.541, 15.795], [6.5, 0.619, 14.197], [6.74, 8.592, 14.856], [9.381, 4.814, 12.308], [4.83, 9.858, 19.457], [2.382, 9.353, 16.809], [3.558, 0.272, 16.7], [8.748, 2.003, 16.546]]}, "run_times": ["melt and quench of 2 cells with the learned potential PET-MAD, 64 runs (167 atoms): 2,276 to 6,122 s each on 4 vCPUs (AMD EPYC, Intel Xeon).", "r²SCAN relaxation, 128 runs (167 atoms): 87 to 890 s each on 16 vCPUs (AMD EPYC, Intel Xeon).", "HSE06 single point, 4 runs (167 atoms): 673 to 1,024 s each on 16 vCPUs (AMD EPYC, Intel Xeon)."]}